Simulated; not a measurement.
{"material": "amorphous B₀.₈Mg₀.₂O₁.₄ on InAs", "family": "amorphous insulators on silicon, germanium and other cubic channels", "design": {"channel": "InAs", "host": "B", "guest": "Mg", "share": 0.2, "nitrogen": 0}, "what": "band alignment of amorphous B₀.₈Mg₀.₂O₁.₄ and InAs(001), as the mean of 10 stacks", "method": "A stack is periodic, with two abrupt interfaces on InAs(001), and has no native oxide, interlayer, hydrogen or fixed charge. Both of the channel's faces end in In. The insulator has just enough extra anions to take the electrons of the faces' cut bonds. The insulator was melted and quenched between the faces by the learned potential PET-MAD, with every mass set to 25 u, under restraints that keep the channel whole, its back bonds free of anions, the anions apart and the film unpolarised. Then r²SCAN relaxed it for up to about eight steps at one k-point, with the channel's inner planes held, and lined up the two sides by the potentials at their atoms. The insulator's edges are medians over 6 cells of the glass alone, which PET-MAD quenched and r²SCAN relaxed. They are from PBE0 with 1/ε∞ of exact exchange, in one snapshot of PET-MAD's zero-point and 300 K vibrations. The channel's edges are HSE06's at r²SCAN's lattice, with the valence edge raised as spin–orbit coupling raises r²SCAN's. The code is our DFT code, but for the channel's lattice and spin–orbit shift and the glass's ε∞, which are VASP's. The optical permittivity is from r²SCAN in VASP.", "check_against_measurements": {"summary": "This method failed its check, against internal photoemission from one group on 12 channels and photoemission from seven groups on silicon. Between channels, a change in the insulator's conduction edge over the channel's valence edge was 0.68 eV off (root mean square), where 0.5 was allowed and predicting no change gives 0.70. A change of insulator was 0.69 eV off for electrons, against 0.64, and 0.87 for holes, against 0.92. Without silica, both were about twice as far off as predicting no change. Against internal photoemission, the conduction edges of insulators other than silica lay 0.5 eV too low on silicon, on average, and 0.5 eV too high on germanium. Barriers for holes were 0.7 eV too high on average, and Al₂O₃'s and HfO₂'s on silicon 0.9 to 2.3 eV too high. Nine of the alloy channels weren't compared, SiGe among them. The channel's gap, which the barrier for electrons subtracts, is unchecked, as are the density, the permittivity and the bonds.", "properties": {}}, "caveats": ["The potential feels no long-range field, and it sets where the ions near the interface end up, and so the interface's dipole. Melting eight pairs again in r²SCAN moved their mean barriers by up to 0.7 eV, and the standard errors leave that out.", "A stack has a gap if r²SCAN gives it over 0.3 eV at its one k-point. The others are averaged in, and the mean is unsound if they are the majority.", "By our own rule, a cell is partly crystallised if its cations' strongest Bragg peak is over half a perfect crystal's. Glassy ones have 0.15 to 0.4 of it, and some lie between.", "The hybrid's gaps of these glasses can miss those of real films by about 2 eV either way. Silica's is 9.9 eV against a measured 8.9 (Afanas'ev and Stesmans, 2000)."], "percent_of_stacks_with_a_gap": 100.0, "channel_gap_ev": 0.236, "values": {"electron_barrier_ev": 4.958, "hole_barrier_ev": 3.749, "insulator_gap_ev": 8.943, "density_g_cm3": 1.877, "optical_permittivity": 2.125}, "standard_errors_of_sampling": {"electron_barrier_ev": 0.251, "hole_barrier_ev": 0.277, "insulator_gap_ev": 0.128, "density_g_cm3": 0.027, "optical_permittivity": 0.024}, "standard_deviation_between_stacks_ev": 0.772, "with_the_glass_edges_from": {"r2scan": {"electron_barrier_ev": 3.896, "hole_barrier_ev": 1.118}, "hse06": {"electron_barrier_ev": 4.095, "hole_barrier_ev": 1.998}, "dielectric_dependent_pbe0_at_rest": {"electron_barrier_ev": 5.109, "hole_barrier_ev": 3.884}}, "partly_crystallised_but_counted_with_the_rest": {"stacks": "0 of 10", "cells_of_the_glass": "0 of 6"}, "definitions": "The barrier for holes is the channel's valence edge less the insulator's, and that for electrons is the insulator's conduction edge less the channel's. By our own rule, the glass's valence edge passes over one filled level for every 20 anions, which in oxides usually puts it 0.2 to 0.7 eV under the highest, and with nitrogen can put it further. Its conduction edge passes over up to as many empty levels that are spread over fewer than ten atoms.", "run_times": ["r²SCAN and HSE06 on the channel's crystal in our DFT code (8 atoms): 52 s on 16 vCPUs (AMD EPYC).", "melt, quench and vibrations of the glass with PET-MAD, 6 runs (132 atoms): 3,527 to 3,620 s each on 4 vCPUs (AMD EPYC).", "r²SCAN relaxation of the glass in our DFT code, 6 runs (132 atoms): 134 to 739 s each on 16 vCPUs (AMD EPYC, Intel Xeon).", "levels of the glass in our DFT code, once with HSE06 and twice with dielectric-dependent PBE0, 6 runs (132 atoms): 233 to 580 s each on 16 vCPUs (AMD EPYC, Intel Xeon).", "melt and quench of the insulator on the channel with PET-MAD, 10 runs (292 atoms): 1,295 to 1,854 s each on 16 vCPUs (AMD EPYC, Intel Xeon).", "r²SCAN relaxation of the stack in our DFT code, 10 runs (292 atoms): 366 to 967 s each on 16 vCPUs (AMD EPYC, Intel Xeon)."]}